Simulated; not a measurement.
{"formula": "Cs3Pb2CdBr9", "space_group": "P-3m1", "property": "Bader charges", "method": {"name": "r²SCAN+rVV10, with Bader's analysis of the density", "program": "our DFT code", "known_error": "In our tests on over 100 crystals, our DFT code's and VASP's mean charges of an element differed by 0.01 e in the median, and by about 0.3 e at most, in perchlorates, where our DFT code's match a calculation with all the electrons."}, "notes": ["A Bader charge is not an oxidation state: in a salt it's usually smaller, and in an alloy it also counts how the atoms share the space.", "Our own script averages the atoms' charges, and gives any maximum of the density on a bond between two like atoms of a non-metal or metalloid to those atoms.", "The values leave out spin–orbit coupling.", "The remaining notes are on the crystal's structure and ground state.", "Without spin–orbit coupling, the gap in r²SCAN+rVV10 of a halide of Tl or Pb is typically about 10% too narrow.", "With spin–orbit coupling a gap in r²SCAN+rVV10 is usually too narrow, so it needn't be nearer the real one than the gap without."], "structure": {"cell": {"a": 8.128, "c": 9.956}, "sites": [["Cs", "1a", 0, 0, 0], ["Cs", "2d", "1/3", "2/3", 0.3372], ["Pb", "2d", "1/3", "2/3", 0.8236], ["Cd", "1b", 0, 0, 0.5], ["Br", "3e", 0.5, 0, 0], ["Br", "6i", 0.1591, 0.8409, 0.6589]], "relaxed_in": "r²SCAN+rVV10", "starting_structure": "a calculated one from the Alexandria database"}, "values": {"mean_charges_e": {"Cs": 0.88, "Pb": 1.19, "Cd": 1.09, "Br": -0.68}, "mean_basin_volumes_Å3": {"Cs": 43.3, "Pb": 23.6, "Cd": 16.5, "Br": 41.4}}, "ground_state": {"method": "r²SCAN+rVV10", "program": "our DFT code", "energy_above_hull_meV_per_atom": 27, "magnetic_order": "none"}, "run_times": {"this_property": ["Our DFT code, r²SCAN+rVV10 single point with Bader charges (15 atoms, 100 k-points): 20 s on 16 vCPUs (Intel Xeon)."]}}